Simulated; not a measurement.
{"formula": "Mg2Ir2In", "space_group": "P4/mbm", "property": "optical response and colour of a metal", "method": {"name": "r²SCAN", "program": "dft", "known_error": "In our tests on 21 metals, its reflectance near 633 nm missed the measured one by 4 percentage points in the median, but by 19 to 28 in copper, TiN and AuAl₂, and in an earlier test by 38 in VN."}, "notes": ["The spectrum is that of independent particles, without local fields or spin–orbit coupling. The free electrons' damping isn't calculated, but taken as 0.1 eV. The transitions between bands are smeared by 0.1 eV, and their lifetimes, which would smooth peaks and dips, are left out.", "A reflectance is a flat surface's at normal incidence, and the colour is that of its mirror reflection in daylight. They and ε are means over polarisations. The film is free-standing and has that mean ε, and the sunlight is AM1.5G. The sphere is far smaller than the wavelength, and a value for a range is a mean over photon energy. The dip is the lowest clear local minimum from 390 to 750 nm, and its place is only rough.", "The lowest plasmon is taken as the first energy at which ε₁ rises through zero with an ε₂ under 2, or under 5 if that zero is sharp. The strongest peak of energy loss can lie far higher. Over 8 eV ε₁ often grazes zero, so the plasmon can be many eV wide, and another zero could have counted. Its energy hasn't been tested against measurement."], "values": {"unscreened_plasma_energy_of_free_electrons_eV": 3.97, "least_unscreened_plasma_energy_over_polarisations_eV": 2.51, "polarisation_of_plasmon_and_onset": "along c", "lowest_plasmon_eV": 13.49, "interband_onset_eV": null, "reflectance_percent": {"450 nm": 46, "550 nm": 55, "633 nm": 60, "650 nm": 59}, "permittivity_at_633_nm": {"ε1": 10, "ε2": 26}, "dip_in_reflectance": {"wavelength_nm": 410, "reflectance_percent": 43}, "interband_ε2": {"0.5 eV": 3.3, "0.75 eV": 5.7, "1 eV": 5.8, "1.25 eV": 13, "1.5 eV": 19, "2 eV": 27, "3 eV": 15, "5 eV": 8.0}, "colour_CIELAB": {"L*": 79, "a*": 4, "b*": 10, "C*": 11}, "sunlight_absorbed_by_an_opaque_piece_percent": 47, "daylight_through_a_10_nm_film_percent": 25, "width_of_hyperbolic_range_eV": 0.46, "absorption_of_a_small_sphere_in_water_um2_per_um3": {"400 to 700 nm": 17, "700 to 1350 nm": 3.8}, "mean_interband_ε2_from_800_to_2500_nm": 9.5}, "structure": {"cell": {"a": 6.671, "c": 4.111}, "sites": [["Mg", "4g", 0.1625, 0.6625, 0], ["Ir", "4h", 0.3679, 0.8679, 0.5], ["In", "2b", 0, 0, 0.5]], "relaxed_in": "r²SCAN", "starting_structure": "a calculated one from the Alexandria database"}, "ground_state": {"method": "r²SCAN", "program": "dft", "energy_above_hull_meV_per_atom": 79, "magnetic_order": "none"}, "notes_on_the_results": {"notes": ["The free electrons' plasma energy is 3.97 eV (2.5 across c and 5.9 along c). The plasmon is given for light polarised along c, where the crystal conducts best. That polarisation's ε₁ first rises through zero at 1.33 eV, but with an ε₂ of 17 that is too damped to count as a plasmon. The lowest zero that is sharp, or has little loss, is the plasmon at 13.49 eV.", "Up to 8 eV, the mean ε₂ of the transitions between bands has local peaks of 27 at 2.0 eV and 18 at 3.6 eV. For light polarised along c, the ε₂ of the transitions between bands is already over 1 at 0.3 eV, the lowest energy that is looked at, so no onset is given. A clear window, in which it stays under 1 just above the plasmon, is looked for only where the plasmon lies under 5 eV.", "At 633 nm, by axis, ε is 21 + 32i across c and −11 + 12i along c. Depending on the polarisation, it reflects 57% across c and 68% along c, a contrast of 11 points.", "The absorption of a small sphere of it in water has no strong, clear peak between 0.5 and 5 eV, but rises to 59 μm² per μm³ by 5 eV. The sphere's plasmon needs ε₁ near −3.5 and a small ε₂.", "From 0.57 eV to 1.03 eV the crystal is hyperbolic: ε₁ is negative for one polarisation and positive for another, and in both larger in size than ε₂. The loss matters least at 0.83 eV, where ε is 16 + 6.8i across c and −30 + 12i along c. Its lower end is set by the positive ε₁, and just beyond it ε is 8.0 + 8.4i across c. Its upper end is set by the negative ε₁, and just beyond it ε is −12 + 12i along c.", "The remaining notes are on the crystal's structure and ground state.", "Spin–orbit coupling takes the ground state's density of states at the Fermi level from 0.18 to 0.22 per eV per atom."]}, "run_times": {"this_property": ["r²SCAN single point with independent-particle optics (10 atoms, 350 k-points, 175-point k-mesh for the optics, 144 bands, k·p interpolation between the k-points): 1.9 min on 4 vCPUs (Intel Xeon)."]}}